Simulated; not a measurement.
{"formula": "La2Ni2ZnGa3", "space_group": "Cmmm", "property": "plasma frequency and Fermi velocity", "method": {"name": "r²SCAN", "program": "The DFT code and BoltzTraP2 26.3.1", "known_error": "In our tests on 28 metals, its plasma frequencies missed the measured ones by 13% in the median and were mostly too high, most of all in the magnets Fe and FeSn, at 1.7 and 2.6 times the measured."}, "notes": ["BoltzTraP2 interpolated the bands from 568 irreducible k-points. The sums over the Fermi surface are at 300 K, without spin–orbit coupling. The plasma frequency is Drude's, unscreened. All electrons are taken to have one mean free path λ, which isn't calculated. Correlations that make electrons heavier are left out."], "values": {"plasma_frequency_eV": 3.64, "rms_fermi_velocity_1e5_m_per_s": 3.81, "resistivity_times_mean_free_path_1e-16_ohm_m2": 15.2, "lowest_plasma_frequency_eV": 2.82, "highest_plasma_frequency_eV": 4.29, "resistivity_times_mean_free_path_along_best_axis_1e-16_ohm_m2": 11.1, "resistivity_times_mean_free_path_along_worst_axis_1e-16_ohm_m2": 25.0}, "structure": {"cell": {"a": 4.269, "b": 17.435, "c": 4.235}, "sites": [["La", "4i", 0, 0.3584, 0], ["Ni", "4j", 0, 0.0702, 0.5], ["Zn", "2c", 0.5, 0, 0.5], ["Ga", "2a", 0, 0, 0], ["Ga", "4j", 0, 0.2091, 0.5]], "relaxed_in": "r²SCAN", "starting_structure": "a calculated one, made by putting other elements into a structure from the Materials Project or the Crystallography Open Database and relaxing it with the learned potential PET-OMat"}, "ground_state": {"method": "r²SCAN", "program": "dft", "energy_above_hull_meV_per_atom": 7, "magnetic_order": "none"}, "notes_on_the_results": {"notes": ["The plasma frequency is 4.29 eV along c, 3.67 along a and 2.82 along b, with a root mean square of 3.64. On their own k-mesh, these sums have 0.69 states per eV and atom at the Fermi level.", "The resistivity times λ is 11.1 × 10⁻¹⁶ Ω m² along c, 15.0 along a and 25.0 along b, with a harmonic mean of 15.2."]}, "run_times": {"this_property": ["r²SCAN single point with band energies (8 atoms, 270 k-points, bands at 88 k-points): 19 s on 4 vCPUs (AMD EPYC).", "r²SCAN single point with band energies, 4 runs (8 atoms, 270 k-points): from 7 s (bands at 238 k-points) to 17 s (bands at 568 k-points) on 16 vCPUs (AMD EPYC), summing to 50 s.", "BoltzTraP2, band interpolation and Boltzmann transport, 3 runs (8 atoms, 8 bands): from 4 s (88 irreducible k-points) to 7 s (568 irreducible k-points) on 4 vCPUs (AMD EPYC), summing to 16 s.", "Together these used 16 vCPU-minutes."]}}